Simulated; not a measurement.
{"formula": "Hf3Ni4Bi2Sb2", "space_group": "I-42m", "property": "phonon spectrum", "method": {"name": "harmonic phonons by finite displacements in r²SCAN", "program": "The DFT code for the forces and phonopy 4.13 for the interpolation, with our own scripts for the force constants and sums", "known_error": "In our tests of r²SCAN on insulators without moments, the highest optical frequency at Γ, without any longitudinal shift, was typically 1.3% from the measured one (91 crystals) and the entropy at 298 K 1.2% (62), with nine in ten within about 6 and 4%, but one soft polar mode was 30% too low."}, "notes": ["The force constants are from frozen waves at 4 distinct wavevectors, on a superlattice that is at least 12 Å across.", "The LO–TO splitting is from Born charges and ε∞ found by perturbation theory with r²SCAN.", "The optical frequencies at Γ are without the shift of the longitudinal modes.", "The sums over the modes are given whether or not the crystal survives to each temperature, and leave out anharmonicity and thermal expansion.", "An instability between the calculated wavevectors could be missed, as could a weak one to a uniform strain.", "The Debye temperature is that of a Debye spectrum with the same mean frequency, and can lie far from the usual one, which rests on the sound waves.", "The dispersion's lines are in the reciprocal axes of the conventional cell, and run from Γ up to the wave that doubles the primitive cell. A point with * is interpolated, which is least sure for the lowest branches, and can make a real mode imaginary. At ζ = 0 the longitudinal modes have their shift for that direction.", "Wavevectors q are in the reciprocal axes of the conventional cell.", "The vibrations are calculated without spin–orbit coupling, which can shift them with such heavy atoms.", "The remaining notes are on the crystal's structure and ground state.", "Without spin–orbit coupling, the gap in r²SCAN of a compound of Pb, Bi or Po can be far wider than the real one, as it is in PbTe and Bi₂Te₃."], "structure": {"cell": {"a": 6.09, "c": 12.142}, "sites": [["Hf", "2a", 0, 0, 0], ["Hf", "4d", 0, 0.5, 0.25], ["Ni", "8i", 0.2375, 0.2375, 0.1335], ["Bi", "4c", 0, 0.5, 0], ["Sb", "4e", 0, 0, 0.2618]], "relaxed_in": "r²SCAN", "starting_structure": "a calculated one from the Open Quantum Materials Database"}, "values": {"has_imaginary_modes": false, "highest_frequency_cm-1": 243, "optical_frequencies_at_gamma_cm-1": [75, 75, 92, 94, 94, 103, 103, 116, 122, 135, 142, 147, 147, 156, 156, 169, 179, 179, 204, 210, 215, 215, 221, 223, 223, 224, 224, 224, 224, 226], "highest_longitudinal_frequency_at_gamma_cm-1": 243, "frequencies_at_zone_boundary_cm-1": {"q = (0, 0, 1)": [51, 51, 67, 67, 81, 81, 91, 96, 103, 103, 108, 120, 123, 125, 144, 150, 150, 159, 159, 179, 179, 211, 212, 216, 216, 222, 222, 222, 224, 224, 226, 232, 241], "q = (1/2, 1/2, 0)": [53, 66, 76, 87, 91, 98, 107, 109, 111, 112, 124, 125, 128, 133, 140, 141, 150, 150, 156, 164, 169, 208, 215, 217, 217, 218, 218, 220, 224, 224, 226, 228, 230], "q = (1/2, 0, 1/2)": [57, 64, 67, 78, 80, 89, 92, 100, 112, 113, 119, 123, 123, 137, 144, 145, 149, 158, 159, 169, 172, 206, 210, 213, 215, 217, 219, 224, 224, 224, 228, 237, 237]}, "dispersion_cm-1": {"(ζ, 0, 0)": {"ζ = 0": [0, 0, 0, 75, 75, 92, 94, 94, 103, 103, 116, 122, 135, 142, 147, 147, 156, 156, 169, 179, 179, 204, 210, 215, 217, 221, 223, 223, 224, 224, 224, 226, 242], "ζ = 1/2*": [56, 61, 66, 75, 87, 90, 93, 100, 105, 115, 121, 127, 128, 136, 138, 148, 150, 151, 159, 169, 174, 205, 211, 212, 215, 217, 219, 223, 224, 225, 229, 235, 238], "ζ = 1": [51, 51, 67, 67, 81, 81, 91, 96, 103, 103, 108, 120, 123, 125, 144, 150, 150, 159, 159, 179, 179, 211, 212, 216, 216, 222, 222, 222, 224, 224, 226, 232, 241]}, "(ζ, ζ, 0)": {"ζ = 0": [0, 0, 0, 75, 75, 92, 94, 94, 103, 103, 116, 122, 135, 142, 147, 147, 156, 156, 169, 179, 179, 204, 210, 215, 217, 221, 223, 223, 224, 224, 224, 226, 242], "ζ = 1/4*": [44, 46, 70, 73, 84, 93, 102, 105, 105, 110, 113, 118, 130, 135, 141, 150, 155, 156, 161, 173, 173, 207, 209, 212, 216, 218, 222, 224, 224, 225, 226, 230, 237], "ζ = 1/2": [53, 66, 76, 87, 91, 98, 107, 109, 111, 112, 124, 125, 128, 133, 140, 141, 150, 150, 156, 164, 169, 208, 215, 217, 217, 218, 218, 220, 224, 224, 226, 228, 230]}, "(0, 0, ζ)": {"ζ = 0": [0, 0, 0, 75, 75, 92, 94, 94, 103, 103, 116, 122, 135, 142, 147, 147, 156, 156, 169, 179, 179, 204, 213, 215, 215, 221, 223, 223, 224, 224, 224, 224, 243], "ζ = 1/2*": [31, 31, 59, 73, 73, 87, 87, 98, 103, 103, 104, 115, 135, 142, 148, 148, 154, 157, 157, 179, 179, 208, 211, 216, 216, 222, 223, 223, 224, 224, 225, 228, 242], "ζ = 1": [51, 51, 67, 67, 81, 81, 91, 96, 103, 103, 108, 120, 123, 125, 144, 150, 150, 159, 159, 179, 179, 211, 212, 216, 216, 222, 222, 222, 224, 224, 226, 232, 241]}}, "density_of_states": {"bin_width_cm-1": 20, "percent_of_modes": [0, 1, 4, 7, 11, 11, 9, 14, 7, 0, 17, 19, 0]}, "mean_frequency_cm-1": 154, "mean_frequency_by_element_cm-1": {"Hf": 127, "Ni": 202, "Bi": 105, "Sb": 149}, "debye_temperature_of_the_mean_frequency_K": 296, "widest_gap_cm-1": 25, "branch_groups": [{"branches": 21, "range_cm-1": [0, 179], "kinetic_energy_percent": {"Hf": 39, "Bi": 27, "Sb": 23, "Ni": 11}}, {"branches": 12, "range_cm-1": [204, 243], "kinetic_energy_percent": {"Ni": 80, "Sb": 11}}], "zero_point_energy_meV_per_atom": 28.7, "vibrational_free_energy_meV_per_atom": {"50 K": 28, "100 K": 24, "200 K": 4, "298 K": -27, "600 K": -167, "1000 K": -411}, "vibrational_entropy_J_per_K_mol_atoms": {"50 K": 3.7, "100 K": 12.1, "200 K": 25.9, "298 K": 35.1, "600 K": 52.1, "1000 K": 64.7}, "isochoric_heat_capacity_J_per_K_mol_atoms": {"50 K": 7.7, "100 K": 16.7, "200 K": 22.3, "298 K": 23.7, "600 K": 24.6, "1000 K": 24.8}, "isochoric_specific_heat_at_298_K_J_per_g_K": 0.182, "mean_on_site_force_constant_N_per_m": {"Hf": 190, "Ni": 147, "Bi": 159, "Sb": 176}, "rms_displacement_along_one_axis_at_298_K_Å": {"Hf": 0.064, "Ni": 0.071, "Bi": 0.073, "Sb": 0.067}, "rms_displacement_along_one_axis_at_0_K_Å": {"Hf": 0.029, "Ni": 0.04, "Bi": 0.03, "Sb": 0.033}, "rms_displacement_by_axis_at_298_K_Å": {"Hf": {"c": 0.065, "perpendicular to c": 0.064}, "Ni": {"c": 0.072, "perpendicular to c": 0.071}, "Bi": {"c": 0.062, "perpendicular to c": 0.078}, "Sb": {"c": 0.076, "perpendicular to c": 0.063}}}, "ground_state": {"method": "r²SCAN", "program": "dft", "energy_above_hull_meV_per_atom": 0, "magnetic_order": "none"}, "notes_on_the_results": {"notes": ["The zone's boundary is listed only where a wave doubles the cell. The softest mode there has 39% of its kinetic energy on Bi, 32% on Hf, 16% on Sb and 13% on Ni, and moves the atoms mostly perpendicular to c."]}, "run_times": {"this_property": ["r²SCAN single point (11 atoms, 256 k-points): 51 s on 4 vCPUs (Intel Xeon).", "r²SCAN single point, 45 runs: from 42 s to 3.6 min (both of those: 22 atoms, 128 k-points) on 16 vCPUs, summing to 74 min.", "r²SCAN DFPT permittivity and Born charges with their ground state (11 atoms, 5×5×5 k-mesh, further k-points of its own for the field's response): 53 s on 16 vCPUs (Intel Xeon).", "phonopy, phonon spectrum and thermal properties from given force constants (11 atoms): 3 s on 4 vCPUs (AMD EPYC).", "phonopy, phonon density of states from given force constants (11 atoms): 2 s on 4 vCPUs (AMD EPYC).", "phonopy, phonon dispersion from given force constants (11 atoms): 1 s on 4 vCPUs (AMD EPYC).", "Together these used 20 vCPU-hours."]}}